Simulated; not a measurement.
{"formula": "Cs4SrU3O12", "space_group": "Im-3m", "property": "orbital make-up of the electronic states", "method": {"name": "r²SCAN, with Löwdin's projections of the states", "program": "our DFT code", "known_error": "In our tests on 61 crystals, our DFT code and VASP agreed within 0.05 eV on a centre and 1 point on a share nine times in ten, but another choice of orbitals often changes a share by 10 to 60% of itself, and typically moves a centre by 0.1 eV, or by 0.3 for an early metal's d and 0.7 for a metal's p."}, "notes": ["Our DFT code projects the states on free atoms' orbitals, made orthogonal by Löwdin's method, and our own script averages over energy, so counts and shares are approximate.", "A shell's centre is the mean energy of the middle 80% of its filled states, over all its element's atoms, and its marks are the means around their 10% and 90% points. Its count includes its share of the bonds, so a formally empty shell has one too.", "What a shell has below the lowest energy that is counted, as in the 2s bands of N, O and F, is left out, so its count can be short.", "Energies are from the valence-band top, and states are counted down to −12 eV, or −17 for Cs 5p. A shell may have gaps between its marks, so its centre is a mean and needn't be a level. Weight in a distant band can pull a mark far out, and the centre too.", "In reality the 5f states of U are much changed by spin–orbit coupling and by correlation, which are left out, so their figures are only a rough guide.", "The shares of the highest filled and the lowest empty state are means over any states that are degenerate with them. Those within 0.3 eV can differ, since a flatter band nearby can outweigh that state.", "The rest of the states lies in shells that aren't named, such as most elements' outer s, or in no orbital, as between the atoms. Most metals' empty p shells aren't projected on, so their neighbours' counts and shares take in part of that weight.", "The empty d shell of Sr is projected on for the shares, and not for the counts.", "The empty d shell of Cs isn't projected on, so the other atoms' shares take in part of that weight.", "The d shells of Sr and U are wide enough to take in part of the neighbours' states, so their weight in the filled states can be too high.", "These states are calculated without spin–orbit coupling, which would split Cs 5p.", "The remaining notes are on the crystal's structure and ground state.", "Where empty 5f levels set the gap, that in r²SCAN can be far narrower than a hybrid functional's, and we haven't tested it against measurement.", "With spin–orbit coupling a gap in r²SCAN is usually too narrow, so it needn't be nearer the real one than the gap without."], "values": {"filled_shells": {"Cs 5p": {"electrons_per_atom": 5.9, "centre_eV": -6.42, "lower_mark_eV": -6.8, "upper_mark_eV": -4.5}, "U 6d": {"electrons_per_atom": 1.7, "centre_eV": -3.03, "lower_mark_eV": -5.9, "upper_mark_eV": -1.6}, "U 5f": {"electrons_per_atom": 2.5, "centre_eV": -1.8, "lower_mark_eV": -2.6, "upper_mark_eV": -0.7}, "O 2p": {"electrons_per_atom": 4.7, "centre_eV": -1.9, "lower_mark_eV": -3.4, "upper_mark_eV": -0.4}}, "shares_within_0.3_eV_of_the_valence_band_top_percent": {"O 2p": 87, "U 5f": 5, "Sr 4d": 1, "U 6d": 1, "the rest": 8}, "shares_within_0.3_eV_of_the_conduction_band_bottom_percent": {"U 5f": 98, "O 2p": 1, "the rest": 1}, "shares_of_the_highest_filled_state_percent": {"O 2p": 84, "U 5f": 5, "the rest": 11}, "shares_of_the_lowest_empty_state_percent": {"U 5f": 100}}, "structure": {"cell": {"a": 8.902}, "sites": [["Cs", "8c", 0.25, 0.25, 0.25], ["Sr", "2a", 0, 0, 0], ["U", "6b", 0, 0.5, 0.5], ["O", "12d", 0.25, 0, 0.5], ["O", "12e", 0.2835, 0, 0]], "relaxed_in": "r²SCAN", "starting_structure": "a calculated one from the Alexandria database"}, "ground_state": {"method": "r²SCAN", "program": "our DFT code", "energy_above_hull_meV_per_atom": 23, "magnetic_order": "none"}, "notes_on_the_results": {"notes": ["The highest energy at which Cs 5p holds most of the states is −6.02 eV, and the next band begins 2.00 eV above that."]}, "run_times": {"this_property": ["Our DFT code, r²SCAN single point with density of states, 2 runs (20 atoms, 4×4×4 k-mesh, 9×9×9 k-mesh for the density of states): 20 to 27 s each on 16 vCPUs (Intel Xeon).", "Of these, the runs added for the analysis of the shells (methods run: r²SCAN) used 5.3 vCPU-minutes.", "Of these, the runs added for the analysis of the band edges (methods run: r²SCAN) used 7.2 vCPU-minutes.", "A calculation may also rest on runs that weren't added for it."]}}